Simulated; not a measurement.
{"formula": "Cs2CuF4", "space_group": "Cmce", "property": "magnetic ground state among collinear orders", "method": {"name": "r²SCAN+U (U = 3 eV on Cu)", "program": "dft", "known_error": "It can choose the wrong order, or give one to a crystal that really has none, and on three antiferromagnets of divalent Cu in our tests, r²SCAN with a U made the strongest coupling 1.3 to 1.9 times the measured one. Its competing phases and elements may have used any of our builds. Put on one zero, their energies agreed within 0.13 meV per atom in nine of ten, but about one magnetic run in fifty ended in another state."}, "notes": ["The moments are spins alone, and a site's is that within a sphere whose radius is about 0.4 of its atom's shortest bond.", "A label such as F1 counts that element's sites, in the structure's order.", "In our tests on five chlorides and bromides, the gap in r²SCAN with a U was up to 1.5 eV too narrow. We have tested no fluoride, whose gap may be several eV too narrow."], "caution": "Some of these results are doubtful; see the notes after them.", "values": {"magnetic_order": "ferromagnetic", "kind_of_order_is_decided_in_this_method": false, "net_moment_μB_per_formula_unit": 1.0, "magnetisation_T": 0.086, "site_moments_μB": {"Cu": 0.78, "F1": 0.05, "F2": 0.05}, "list_of_orders": [{"order": "parallel spins", "energy_meV_per_magnetic_atom": 0}, {"order": "spins opposed in none of the Cu–Cu pairs at 4.40 Å and all at 7.69 Å", "energy_meV_per_magnetic_atom": 0.0}, {"order": "spins opposed in 1/4 of the Cu–Cu pairs at 4.40 Å and 1/4 at 7.69 Å", "energy_meV_per_magnetic_atom": 1.2}, {"order": "spins opposed in half of the Cu–Cu pairs at 4.40 Å and none at 7.69 Å", "energy_meV_per_magnetic_atom": 2.4}, {"order": "spins opposed in all of the Cu–Cu pairs at 4.40 Å and all at 7.69 Å", "energy_meV_per_magnetic_atom": 4.8}]}, "structure": {"cell": {"a": 14.062, "b": 6.222, "c": 6.222}, "sites": [["Cs", "8d", 0.3553, 0, 0], ["Cu", "4a", 0, 0, 0], ["F", "8d", 0.1367, 0, 0], ["F", "8f", 0, 0.2176, 0.2176]], "relaxed_in": "r²SCAN+U (U = 3 eV on Cu)", "starting_structure": "a guess, made by putting other elements into another crystal's structure, and relaxing or resizing it with learned potentials"}, "ground_state": {"method": "r²SCAN+U", "program": "dft", "energy_above_hull_meV_per_atom": 0}, "notes_on_the_results": {"notes": ["By their coarse meshes of k-points, the list's energies can be several meV off.", "The magnetic order is undecided, since the lowest states are too close to rank with confidence. One of them has opposed spins and no net moment, and the values are for another.", "This is the lowest state found from ten collinear starts. The list's distances and energies, per Cu, are from rougher runs with fewer k-points, on the structure relaxed from parallel spins. With the full k-points, and relaxed only where that promised a gain, the best other state lies within 0.1 meV per Cu of it. In the rougher runs, an opposed order at +2.4 meV per Cu has a gap in r²SCAN+U that is 0.12 eV narrower than parallel spins'. The list leaves out further states, from +2.4 up.", "The electrons with a U may settle in several states, and this is the lowest that a search found in this cell."]}}